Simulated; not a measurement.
{"reaction": "WO(NEtMe)4 → WO(NEtMe)3 + NEtMe", "what": "Loss of NEtMe from tetrakis(ethylmethylamido)oxotungsten as a radical, in the gas", "ligands": {"NEtMe": "ethylmethylamido"}, "about": "Each species is calculated as one uncharged molecule in vacuum, in its lowest form found, whatever its form in a real solid, liquid or vapour. Molecules are chosen to fill series, and some have never been made.", "series": ["Loss of X from W(O)X4 as a radical, in the gas"], "method": {"program": "The DFT code, in Gaussian basis sets, with all electrons and scalar relativity (X2C).", "structures": "Shapes, conformers and spins were searched with the learned potential OrbMol-v2. The lowest few of each spin were then relaxed in PBE0-D3(BJ), which also gave the harmonic vibrations. That used x2c-TZVPPall on C and H, and the energies' basis on other atoms.", "energies": "Single points on those structures, each with a search for lower electronic states, in x2c-TZVPPall (quadruple zeta from K on) with added diffuse functions, and with no counterpoise correction. Open shells are unrestricted, and so is a singlet where that lowers it. Each species has the spin that is lowest in ωB97M-V, which is the main method. ωB97M(2) is a double hybrid. Its second-order term can fail badly for a partly filled d shell, above all in the first row.", "thermal_terms": "An ideal gas at 1 bar, of rigid rotors with PBE0-D3(BJ)'s unscaled harmonic vibrations. The entropy of modes under about 100 cm⁻¹ is damped by Grimme's formula. Only one conformer counts, so entropies and free energies of floppy molecules are rough. All the methods share these terms, and the spin–orbit shift.", "charges_and_bond_orders": "Intrinsic charges and spin populations come from the DFT code's own form of intrinsic atomic orbitals, and bond orders are Wiberg–Mayer indices in similar orbitals.", "spin_orbit_coupling": "Its shift is that of self-consistent two-component PBE0, in a triple-zeta basis with spin–orbit core potentials on heavy atoms. A light degenerate radical has its first-order lowering instead, and a free F, Cl or Br atom has its hydride's shift plus that lowering (an atom's from the DFT code's built-in PBE atom)."}, "check_against_measurements": "This reaction counts as unchecked, as the check had too few cases like it. On 30 measured transition metals' bond enthalpies (nearly all to F, Cl or methyl, and none of them to Zr or Hf), ωB97M-V is off by a mean of 18 kJ/mol (4.8%), and passes the marks that were set beforehand.", "check_of_the_search": "Of 139 random reactions that were searched again, with 2.5 times the effort and other random starts, 0 of 263 species and 2 of 32 saddles came out over 4 kJ/mol lower. The largest fall in a barrier was 41 kJ/mol (13%). The reaction enthalpies moved by a mean of 0.1 kJ/mol (0.04%). That leaves out 1 whose repeat hadn't ended.", "products_less_reactants": {"enthalpy_at_298_K_kJ_per_mol": {"ωB97M-V": 225.9, "PBE0-D3(BJ)": 225.5, "r²SCAN-D4": 237.0, "ωB97M(2)": 256.0}, "agreement": "The 4 values agree on its sign. They span 31 kJ/mol, or 14% of ωB97M-V's.", "its_parts_kJ_per_mol": {"ωB97M-V electronic energy": 239.9, "spin–orbit shift": -0.9, "PBE0-D3(BJ) zero-point energy": -17.6, "heating to 298 K": 4.4}, "PBE0-D3(BJ)_entropy_at_298_K_J_per_mol_K": 249, "ωB97M-V_Gibbs_energy_at_1_bar_kJ_per_mol": {"298 K": 152, "500 K": 102, "700 K": 54}, "D3(BJ)_dispersion's_part_of_PBE0's_value_kJ_per_mol": 38.9}, "the_broken_bond_in_PBE0-D3(BJ)": {"ligand": "NEtMe", "distances_Å": {"W–N": 1.991}, "bond_order": 0.88, "relaxed_force_constant_N_per_m": 302, "ligand's_intrinsic_charge_e": -0.27, "ligand's_Bader_charge_e": -0.46, "electronic_energy_to_part_the_unrelaxed_fragments_kJ_per_mol": 355, "their_relaxation_afterwards_kJ_per_mol": {"the rest": -108, "the ligand": -8}}, "ceilings_on_the_rate": {"method": "A rough ceiling, as no path was searched: the equilibrium constant, times the rate at which the two products would rejoin if every collision of hard spheres 5 Å across did so, and at most kT/h. A barrier to rejoining, a change of spin or the need to line up makes the real rate lower, perhaps by powers of ten. It's the forward rate alone, in the high-pressure limit, so a small molecule at a reactor's pressure can be far slower, and a surface far faster. The rates aren't checked against measurements, and an error of 10 kJ/mol changes one 8-fold at 300 °C. The methods share their entropies, whose error can be tenfold too, and isn't in the spread.", "200 °C": {"log10_of_the_rate_per_s": {"ωB97M-V": -2.3, "PBE0-D3(BJ)": -2.3, "r²SCAN-D4": -3.5, "ωB97M(2)": -5.6}, "spread_across_methods_in_powers_of_ten": 3.4, "in_ωB97M-V": {"set_by": "the products' parting", "ΔH_kJ_per_mol": 225, "log10_of_the_prefactor_of_exp(−ΔH/RT)_per_s": 22.5}}, "300 °C": {"log10_of_the_rate_per_s": {"ωB97M-V": 2.0, "PBE0-D3(BJ)": 2.0, "r²SCAN-D4": 0.9, "ωB97M(2)": -0.8}, "spread_across_methods_in_powers_of_ten": 2.8, "in_ωB97M-V": {"set_by": "the products' parting", "ΔH_kJ_per_mol": 224, "log10_of_the_prefactor_of_exp(−ΔH/RT)_per_s": 22.4}}, "400 °C": {"log10_of_the_rate_per_s": {"ωB97M-V": 4.9, "PBE0-D3(BJ)": 5.0, "r²SCAN-D4": 4.1, "ωB97M(2)": 2.6}, "spread_across_methods_in_powers_of_ten": 2.4, "in_ωB97M-V": {"set_by": "the products' parting", "ΔH_kJ_per_mol": 223, "log10_of_the_prefactor_of_exp(−ΔH/RT)_per_s": 22.2}}}, "species": [{"species": "WO(NEtMe)4", "name": "tetrakis(ethylmethylamido)oxotungsten", "formula": "C12H32N4OW", "spin": "singlet", "starts_relaxed": {"by the learned potential": 64, "by DFT, until clearly higher": 3}, "in_PBE0-D3(BJ)": {"bonds_to_the_centre": [{"ligand": "O", "count": 1, "distances_Å": {"W–O": 1.707}, "bond_order": 1.76, "relaxed_force_constant_N_per_m": 828, "ligand's_intrinsic_charge_e": -0.63}, {"ligand": "NEtMe", "count": 4, "distances_Å": {"W–N": 1.991}, "bond_order": 0.88, "relaxed_force_constant_N_per_m": 302, "ligand's_intrinsic_charge_e": -0.27}], "angles_degrees": {"N–W–N": [86, 150], "N–W–O": [105]}, "centre's_charge_e": {"intrinsic": 1.7, "Bader": 2.76}, "dipole_moment_D": 2.61, "highest_filled_level_eV": -5.91, "orbital_gap_eV": 4.53, "zero_point_energy_kJ_per_mol": 1172.0, "entropy_at_298_K_J_per_mol_K": 694, "strongest_harmonic_infrared_bands_[cm⁻¹,km/mol]": [[570, 179], [907, 182], [1027, 381], [2975, 384], [2995, 325]], "atoms_Å": "W 0.000 0.000 0.000; O 0.883 0.215 1.445; C -1.905 2.370 2.332; C -1.595 2.378 0.844; N -1.674 1.048 0.258; C -3.011 0.711 -0.152; H -1.175 1.755 2.861; H -1.864 3.382 2.741; H -2.902 1.969 2.530; H -2.286 3.051 0.319; H -0.591 2.776 0.686; H -3.349 1.332 -0.994; H -3.067 -0.332 -0.460; H -3.730 0.864 0.663; C 2.379 2.981 -0.377; C 2.005 1.810 -1.270; N 0.588 1.486 -1.188; C -0.203 2.270 -2.098; H 1.810 3.877 -0.634; H 2.178 2.733 0.666; H 3.440 3.220 -0.476; H 2.271 2.031 -2.313; H 2.587 0.933 -0.979; H -0.002 3.343 -1.982; H -1.265 2.106 -1.922; H 0.010 2.019 -3.147; C -1.048 -2.654 2.557; C -1.809 -1.761 1.591; N -1.120 -1.615 0.317; C -1.445 -2.673 -0.603; H -1.599 -2.767 3.494; H -0.889 -3.650 2.140; H -0.075 -2.215 2.782; H -1.942 -0.774 2.038; H -2.817 -2.165 1.419; H -0.819 -2.615 -1.491; H -1.297 -3.660 -0.147; H -2.496 -2.626 -0.924; C 3.236 -2.048 -0.154; C 1.789 -2.330 -0.523; N 1.141 -1.178 -1.130; C 1.362 -1.114 -2.550; H 3.706 -2.936 0.275; H 3.283 -1.244 0.582; H 3.821 -1.750 -1.028; H 1.736 -3.186 -1.210; H 1.237 -2.616 0.375; H 2.430 -1.182 -2.793; H 0.982 -0.177 -2.956; H 0.863 -1.939 -3.079"}}, {"species": "WO(NEtMe)3", "name": "tris(ethylmethylamido)oxotungsten", "formula": "C9H24N3OW", "spin": "doublet", "⟨S²⟩_in_ωB97M-V": 0.753, "starts_relaxed": {"by the learned potential": 48, "by DFT, until clearly higher": 2}, "in_PBE0-D3(BJ)": {"bonds_to_the_centre": [{"ligand": "O", "count": 1, "distances_Å": {"W–O": 1.719}, "bond_order": 1.75, "relaxed_force_constant_N_per_m": 789, "ligand's_intrinsic_charge_e": -0.69}, {"ligand": "NEtMe", "count": 3, "distances_Å": {"W–N": 1.95}, "bond_order": 0.94, "relaxed_force_constant_N_per_m": 368, "ligand's_intrinsic_charge_e": -0.28}], "angles_degrees": {"N–W–N": [103, 108, 110], "N–W–O": [109, 113]}, "centre's_charge_e": {"intrinsic": 1.52, "Bader": 2.44}, "centre's_intrinsic_spin_population": 0.88, "dipole_moment_D": 3.6, "highest_filled_level_eV": -4.35, "orbital_gap_eV": 3.49, "zero_point_energy_kJ_per_mol": 876.8, "entropy_at_298_K_J_per_mol_K": 629, "strongest_harmonic_infrared_bands_[cm⁻¹,km/mol]": [[965, 189], [1020, 236], [2985, 219], [2995, 264], [3125, 158]], "atoms_Å": "W 0.000 0.000 0.000; O -1.696 -0.242 -0.139; C 3.423 -1.833 -0.588; C 2.415 -1.063 -1.428; N 1.035 -1.284 -1.040; C 0.528 -2.597 -1.381; H 4.441 -1.605 -0.909; H 3.283 -2.912 -0.676; H 3.323 -1.564 0.465; H 2.627 0.007 -1.350; H 2.536 -1.328 -2.489; H -0.536 -2.661 -1.152; H 1.040 -3.398 -0.835; H 0.655 -2.792 -2.453; C 0.912 -2.114 3.106; C 0.052 -0.890 2.830; N 0.620 0.023 1.851; C 1.741 0.786 2.353; H 1.072 -2.683 2.188; H 1.889 -1.842 3.509; H 0.425 -2.768 3.833; H -0.123 -0.343 3.767; H -0.930 -1.210 2.472; H 2.094 1.484 1.594; H 2.587 0.148 2.635; H 1.454 1.365 3.242; C 1.812 2.907 -2.383; C 0.576 2.092 -2.040; N 0.446 1.795 -0.620; C 0.152 2.973 0.173; H 1.883 3.049 -3.463; H 1.789 3.896 -1.923; H 2.717 2.398 -2.045; H 0.610 1.145 -2.585; H -0.322 2.622 -2.390; H -0.037 2.694 1.209; H 0.982 3.687 0.166; H -0.740 3.492 -0.204"}}, {"species": "NEtMe", "name": "ethylmethylaminyl radical", "formula": "C3H8N", "smiles": "CC[N]C", "spin": "doublet", "⟨S²⟩_in_ωB97M-V": 0.754}], "run_times": ["search over shapes, conformers and spins, with the learned potential OrbMol-v2, 3 runs (12 to 50 atoms): 22 to 1,339 s each on 4 vCPUs (AMD EPYC, Intel Xeon).", "PBE0-D3(BJ) relaxations and vibrations, in the DFT code (50 atoms): 952 s on 32 vCPUs (AMD EPYC).", "single points in four functionals, with PBE0's charges and bond orders, in the DFT code (50 atoms): 316 s on 32 vCPUs (AMD EPYC).", "PBE0-D3(BJ) relaxations and vibrations, in the DFT code (38 atoms): 1,795 s on 16 vCPUs (AMD EPYC).", "single points in four functionals, with PBE0's charges and bond orders, in the DFT code (38 atoms): 498 s on 16 vCPUs (AMD EPYC).", "PBE0-D3(BJ) relaxations and vibrations, in the DFT code (12 atoms): 32 s on 4 vCPUs (AMD EPYC).", "single points in four functionals, with PBE0's charges and bond orders, in the DFT code (12 atoms): 47 s on 4 vCPUs (AMD EPYC).", "PBE0 single points without and with spin–orbit coupling, in the DFT code, 2 runs (38 to 50 atoms): 69 to 133 s each on 16 vCPUs (AMD EPYC).", "PBE0 single points without and with spin–orbit coupling, in the DFT code (12 atoms): 33 s on 4 vCPUs (AMD EPYC).", "PBE0-D3(BJ) single points of the two unrelaxed fragments, in the DFT code (38 atoms): 42 s on 16 vCPUs (AMD EPYC)."]}